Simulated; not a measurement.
{"formula": "Y3In", "space_group": "Pm-3m", "property": "optical response and colour of a metal", "method": {"name": "r²SCAN", "program": "dft", "known_error": "In our tests on 21 metals, its reflectance near 633 nm missed the measured one by 4 percentage points in the median, but by 19 to 28 in copper, TiN and AuAl₂, and in an earlier test by 38 in VN."}, "notes": ["The spectrum is that of independent particles, without local fields or spin–orbit coupling. The free electrons' damping isn't calculated, but taken as 0.1 eV. The transitions between bands are smeared by 0.1 eV, and their lifetimes, which would smooth peaks and dips, are left out.", "A reflectance is a flat surface's at normal incidence, and the colour is that of its mirror reflection in daylight. They and ε are means over polarisations. The film is free-standing and has that mean ε, and the sunlight is AM1.5G. The sphere is far smaller than the wavelength, and a value for a range is a mean over photon energy. The dip is the lowest clear local minimum from 390 to 750 nm, and its place is only rough.", "These are the figures of the magnetic order that is given, and can change much with that order. The plasma energy and colour can be far off if the moments are false.", "The lowest plasmon is taken as the first energy at which ε₁ rises through zero with an ε₂ under 2, or under 5 if that zero is sharp. The strongest peak of energy loss can lie far higher. Over 8 eV ε₁ often grazes zero, so the plasmon can be many eV wide, and another zero could have counted. Its energy hasn't been tested against measurement.", "The remaining notes are on the crystal's structure and ground state.", "r²SCAN can give a metal moments that are too large, or that the real one lacks, and can choose the wrong order."], "caution": "The crystal's structure or ground state is in some doubt; see the notes after the results.", "values": {"unscreened_plasma_energy_of_free_electrons_eV": 2.73, "lowest_plasmon_eV": 12.58, "interband_onset_eV": null, "reflectance_percent": {"450 nm": 41, "550 nm": 52, "633 nm": 63, "650 nm": 64}, "permittivity_at_633_nm": {"ε1": -8.6, "ε2": 13}, "dip_in_reflectance": {"wavelength_nm": 410, "reflectance_percent": 33}, "interband_ε2": {"0.5 eV": 41, "0.75 eV": 33, "1 eV": 30, "1.25 eV": 35, "1.5 eV": 35, "2 eV": 12, "3 eV": 7.0, "5 eV": 9.1}, "plasmonic_quality_−ε1/ε2_at_633_nm": 0.64, "colour_CIELAB": {"L*": 78, "a*": 3, "b*": 14, "C*": 14}, "sunlight_absorbed_by_an_opaque_piece_percent": 43, "daylight_through_a_10_nm_film_percent": 38, "absorption_of_a_small_sphere_in_water_um2_per_um3": {"400 to 700 nm": 26, "700 to 1350 nm": 4.3}, "mean_interband_ε2_from_800_to_2500_nm": 35}, "structure": {"cell": {"a": 4.876}, "sites": [["Y", "3c", 0, 0.5, 0.5], ["In", "1a", 0, 0, 0]], "relaxed_in": "r²SCAN", "starting_structure": "a calculated one from the Alexandria database"}, "ground_state": {"method": "r²SCAN", "program": "dft", "energy_above_hull_meV_per_atom": 30, "magnetic_order": "ferromagnetic"}, "notes_on_the_results": {"notes": ["The mean ε₁ first rises through zero at 0.60 eV, but with an ε₂ of 43 that is too damped to count as a plasmon. The lowest zero that is sharp, or has little loss, is the plasmon at 12.58 eV.", "Up to 8 eV, the mean ε₂ of the transitions between bands has local peaks of 9.7 at 3.7 eV and 9.1 at 5.0 eV. It is already over 1 at 0.3 eV, the lowest energy that is looked at, so no onset is given. A clear window, in which it stays under 1 just above the plasmon, is looked for only where the plasmon lies under 5 eV.", "Between 0.5 and 5 eV, a small sphere of it in water absorbs with its most prominent peak at 2.80 eV, where its cross-section for each volume is 38 μm² per μm³ and ε is −0.87 + 6.9i. By 5 eV that cross-section has risen further, to 54. The sphere's plasmon needs ε₁ near −3.5 and a small ε₂.", "The remaining notes are on the crystal's structure and ground state.", "Another structure of this formula, one from the Materials Project in space group P6_3/mmc, lies 9 meV per atom below the crystal."]}, "run_times": {"this_property": ["r²SCAN single point with independent-particle optics (4 atoms, 2,048 k-points, 73 bands, k·p interpolation between the k-points, spin-polarised): 49 s on 4 vCPUs (AMD EPYC)."]}}